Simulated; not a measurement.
{"formula": "SrThV2O8", "space_group": "I-4m2", "property": "band gap under pressure", "method": {"name": "r²SCAN, from cells of slightly less and more volume with the shape and atoms relaxed, at 0 K", "program": "dft", "known_error": "In our tests of r²SCAN on nine mostly stiff crystals without moments, the gap's dE/d ln V was on average 1.0 eV from the measured one and its dE/dP 7 meV per GPa, though a soft crystal's error per GPa can be many times that."}, "notes": ["The slopes leave out spin–orbit coupling, which can change them.", "The remaining notes are on the crystal's structure and ground state.", "In our tests on thirteen oxides of pentavalent V, the gap in r²SCAN was from 13% narrower than the measured one to 30% wider, and more often wider."], "caution": "Some of these results are doubtful; see the notes after them.", "values": {"gap_slope_with_pressure_meV_per_GPa": 8.6, "gap_slope_with_log_volume_eV": -0.99, "least_direct_gap_slope_with_log_volume_eV": -0.99, "hydrostatic_bulk_modulus_GPa": 115}, "structure": {"cell": {"a": 7.413, "c": 6.484}, "sites": [["Sr", "2a", 0, 0, 0], ["Th", "2c", 0, 0.5, 0.25], ["V", "2b", 0, 0, 0.5], ["V", "2d", 0, 0.5, 0.75], ["O", "8i", 0.1845, 0, 0.6593], ["O", "8i", 0.3277, 0, 0.0749]], "relaxed_in": "r²SCAN", "starting_structure": "a guess, made by putting other elements into another crystal's structure, and relaxing or resizing it with learned potentials"}, "ground_state": {"method": "r²SCAN", "program": "dft", "energy_above_hull_meV_per_atom": 0, "band_gap_eV": 3.45, "band_gap_with_spin_orbit_eV": 3.46, "magnetic_order": "none"}, "notes_on_the_results": {"notes": ["With 2% less and more volume (steps of 0.02 in ln V), and the shape and atoms relaxed, the pressure changes by +2.44 and −2.18 GPa, which is a bulk modulus of 115 GPa. Each 1% of volume changes a by 0.41% and c by 0.17%.", "The r²SCAN gap changes by +19 meV when squeezed and by −20 meV when stretched, so dE/d ln V is −0.99 eV and dE/dP is 8.6 meV per GPa.", "The gap stays direct, so the least direct gap has nearly the same slope.", "A slope of under 1 eV in the volume is within the method's error, so even its sign is unsure."]}, "run_times": {"this_property": ["r²SCAN relaxation in a fixed cell, 5 runs (12 atoms, 6×6×6 k-mesh): from 8 s (1 step) to 16 s (4 steps) on 16 vCPUs (Intel Xeon), summing to 60 s.", "r²SCAN single point with band energies, 3 runs (12 atoms, 45 k-points, bands at 38 k-points): 14 to 15 s each on 4 vCPUs (Intel Xeon), summing to 43 s.", "Together these used 19 vCPU-minutes."]}}